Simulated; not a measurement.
{"property": "adsorption energy beyond DFT", "adsorbate": "HfCl4", "adsorbate_name": "hafnium tetrachloride", "adsorbate_formula": "Cl4Hf", "surface": "bare anatase TiO₂(101)", "series": ["Adsorption of compounds of Hf on bare anatase TiO₂(101), changing the ligands", "Adsorption of the compounds MCl4 on bare anatase TiO₂(101), changing the central atom M", "Adsorption of HfCl4 on bare oxides, changing the oxide", "Adsorption of HfCl4 on bare TiO₂ and SrTiO₃, changing the form and face"], "definition": "The energy of the slab with one adsorbate, less those of the relaxed clean slab and the free adsorbate, so that a negative one means binding. It has no zero-point, thermal or spin–orbit term.", "slab": "The slab was cut from the bulk crystal, with 4 corrugated layers, of which the lowest is held. Its back is bare and relaxed. Its cell has 96 O and 48 Ti, and one adsorbate on one side, which is 0.86 per nm².", "structures": "A value beyond DFT is from single points on r²SCAN+rVV10's lattice and structures, and not at its own minimum. The structure with the adsorbate is the lowest found in which it stays whole, from poses that learned potentials proposed. Its Hf is bonded to 3 O of the surface; 3 of its Cl are each bonded to 1 Ti of the surface.", "methods": {"RPA": "Exact exchange and the RPA's correlation on PBEsol's orbitals, with PAW, cutoffs of 570 eV for the orbitals and 200 eV for the response, and the DFT code's own corrections for that cutoff and for the mesh. It takes the whole slab, without spin, in a cell 28 Å high, with the Γ point, and the free adsorbate in a box. rSE adds renormalised single excitations.", "the functionals": "Plane-wave PAW DFT, with a dipole correction and Gaussian smearing of 0.01 eV, extrapolated to none. r²SCAN+rVV10 relaxed the slabs at a cutoff of 570 eV with the Γ point. rev-vdW-DF2, RPBE-D3, HSE06-D3 and ωB97M-V are self-consistent single points on those structures, at 510 eV (570 for ωB97M-V). D3 is the dftd3 library's, with zero damping for RPBE and Becke–Johnson damping for HSE06. The free adsorbate is in a box, at Γ. The DFT code's cutoffs are the middle of a smooth edge, and its single points have its search for lower electronic states. The slab's runs have no spin, and that with the adsorbate was tested for a magnetic state."}, "known_errors": {"beyond DFT": "This sort of face and adsorbate is unchecked against measurements. Against 13 measured energies of small molecules on bare TiO₂, RPA+rSE erred by 0.23 eV (29%) on average, nearly all by binding too strongly, which missed our marks; RPA erred by 0.06 eV (8%) on average, which met our marks; r²SCAN+rVV10 erred by 0.14 eV (18%) in the same cases. rSE can overshoot in bonds to a metal with an empty d shell. In 76 adsorptions on covalent faces, mostly weak ones (with a median of 0.4 eV), correcting a cluster to CCSD(T) moved RPA+rSE by 0.03 eV (6%) on average, and the RPA alone lay 0.09 eV (17%) from the result. In tests of convergence alone, a finer mesh or a higher response cutoff moved the RPA by 0.01 eV (1%) on average.", "the functionals": "Against 25 measured energies of small molecules on bare MgO, TiO₂ and ZnO, r²SCAN+rVV10 passed our check. It missed them by 0.12 eV on average (20% of their mean), always binding too strongly, and changes between like cases by 0.08 eV (23%). The other methods' errors in the energies were 9% in rev-vdW-DF2, 17% in RPBE-D3, 24% in HSE06-D3 and 19% in ωB97M-V. None of those adsorbates had Cl or Hf, so this case counts as unchecked. In 76 adsorptions of molecules on silicon and, less often, its oxide and nitride, mostly weak ones, the mean differences from our values corrected to CCSD(T) were 8% (0.05 eV) for r²SCAN+rVV10, 10% for rev-vdW-DF2, 12% for ωB97M-V, 15% for RPBE-D3 and 17% for HSE06-D3. In 70 random cases, two searches that were at least as thorough as this one differed by over 0.05 eV in five (by up to 1.2 eV, or about 50%), and in a sixth only one of them found a minimum with the molecule whole. So a lower structure is missed in a few per cent or more. In 25 cases, 1.3 to 2 times the area moved the energy by 0.02 eV on average (1%), and 0.19 at most. In 27 cases on nine crystalline faces, a slab half as thick again moved it by 0.01 eV on average (1%) and 0.08 at most, but on rutile TiO₂(110) the thickness moved it by up to 0.3 eV (12%)."}, "adsorption_energy_eV": {"RPA+rSE": -3.2, "RPA": -2.3, "r²SCAN+rVV10": -2.64, "rev-vdW-DF2": -2.09, "RPBE-D3": -1.55, "HSE06-D3": -2.9, "ωB97M-V": -2.72}, "agreement": "All the methods agree on the sign.", "parts_of_RPA+rSE_eV": {"without_correlation": -0.53, "RPA_correlation": -1.77, "single_excitations": -0.9}, "structure": {"about": "In Å, from the slab's nearest atom, with z along the outward normal.", "cell_ang": [[11.325, 0.0, 0.0], [0.0, 10.247, 0.0], [0.0, 0.0, 34.0]], "adsorbate": ["Hf -1.52 -0.36 1.35", "Cl -1.52 2.19 1.53", "Cl 0.18 -2.26 1.63", "Cl -1.52 -0.16 3.68", "Cl -3.22 -2.26 1.63"], "nearest_atoms_of_the_slab": ["O 0.00 0.00 0.00", "O -3.05 0.00 0.00", "Ti 0.40 -1.80 -0.80", "Ti -3.45 -1.80 -0.80", "Ti -1.52 3.41 -0.69", "O -1.53 -2.15 -0.82", "O -3.44 2.94 -0.72", "O 0.39 2.94 -0.72", "O 2.28 -2.23 -0.67", "O -5.33 -2.23 -0.67", "O -1.53 1.57 -1.59", "O -1.53 5.09 0.03", "O 0.37 -3.64 -1.43", "O -3.42 -3.64 -1.43", "Ti -3.38 1.12 -1.52", "Ti 0.33 1.12 -1.52"]}, "run_times": ["the RPA on PBEsol's orbitals, in the DFT code (149 atoms): 87 s on one H100.", "the RPA on PBEsol's orbitals, in the DFT code (144 atoms): 79 s on one H200.", "the RPA on PBEsol's orbitals, for the free adsorbate, in the DFT code (5 atoms): 23 s on one H100."]}